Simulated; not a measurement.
{"formula": "CaZn2IrO6", "space_group": "C2/c", "property": "magnetocrystalline anisotropy and orbital moments", "method": {"name": "r²SCAN with spin–orbit coupling, in the projected form, by second variation", "program": "dft", "known_error": "Our tests hardly cover such a crystal, and so don't give its error. r²SCAN has no unique form for spins that can tilt. On 60 random magnets with small cells, in the DFT code but with older PAW data and coarser k-meshes, the spin–orbit part in its multicollinear form, which we trust less, differed from the projected form's by a median of 21%, and had the other sign for 6. In the projected form, second variation came within 10% of self-consistent runs for 56 of the 58 of those that had both."}, "notes": ["These values belong to the calculated collinear order, which may well not be the real one, and another order would have others.", "With so heavy an element, second variation can be a third off a self-consistent result.", "With 4d and 5d ions we have set three insulators against measurements, whose sizes are uncertain by a factor of two or three. For SrRu₂O₆ and NaOsO₃ r²SCAN gave the measured easy axis, but a smaller size, by up to about five times, or fifteen with canting left out. For (NH₄)₂ReF₆, with rubidium standing in for its ammonium, it gave about twice the size that a powder's susceptibility suggests, and the other sign.", "The anisotropy is for 0 K, and includes the dipolar energy. We haven't tested the orbital moments against measurements.", "An element's sites are numbered as they come in the structure.", "The remaining notes are on the crystal's structure and ground state.", "The magnetic orders were compared without spin–orbit coupling, which is strong on Ir, and can change which is lowest.", "r²SCAN can choose the wrong magnetic order, or give one to a crystal that really has none."], "caution": "The crystal's structure or ground state is in some doubt; see the notes after the results.", "values": {"anisotropy_constant_MJ_per_m3": 1.53, "anisotropy_energy_meV_per_magnetic_atom": 1.2, "easy_axis": "[0.95 0 1]", "hard_axis": "[−0.32 0 1]", "direction_is_clear_of_the_known_error": null, "orbital_moments_μB": {"spins along [0.95 0 1]": {"Ir": -0.016, "O1": -0.015, "O2": 0.017, "O3": 0.013}, "spins along b": {"Ir": -0.024, "O1": 0.031, "O2": 0.006, "O3": 0.006}}}, "structure": {"cell": {"a": 9.416, "b": 9.428, "c": 5.55, "beta": 96.28}, "sites": [["Ca", "4e", 0, 0.0906, 0.25], ["Zn", "8f", 0.1778, 0.4075, 0.3015], ["Ir", "4e", 0, 0.7277, 0.25], ["O", "8f", 0.1039, 0.2707, 0.0624], ["O", "8f", 0.1164, 0.1156, 0.6375], ["O", "8f", 0.1275, 0.4122, 0.6369]], "relaxed_in": "r²SCAN", "starting_structure": "a calculated one from the Alexandria database"}, "ground_state": {"method": "r²SCAN", "program": "dft", "energy_above_hull_meV_per_atom": 56, "magnetic_order": "antiferromagnetic"}, "notes_on_the_results": {"notes": ["In the calculated order, spins are opposed in all of the Ir–Ir pairs at 5.11 Å and in all at 5.21 Å. The real crystal's pattern can be another.", "These values may be far off, even in sign, since it is an insulator whose Ir has a d orbital of the minority spin that is 54% full.", "Spin–orbit coupling is added to the collinear state by second variation. In r²SCAN the spin moments within atomic spheres are Ir ±1.05, O1 ±0.25, O2 ±0.08, O3 ±0.13 μB. Without spin–orbit coupling, and on a rough k-mesh, the gap is about 0.5 eV.", "The easiest direction comes out as [0.95 0 1]. Spins along b cost 1.17 meV per magnetic atom more, and along [−0.32 0 1], the hardest, 2.29. The barrier between the first two is K = 1.53 MJ/m³, to within about 0.08 from the k-points and their smearing.", "In meV per magnetic atom, the energy along b less that along [0.95 0 1] is made of +1.16 from spin–orbit coupling in second variation and +0.01 from the dipolar fields between the atoms (without a sample's shape). Half the change in each element's spin–orbit energy is Ca +0.04, Zn −0.18, Ir +1.53, O −0.34. That splits what two elements cause together equally between them, and would add up to the first part if second order were exact.", "Orbital moments are means over a site's atoms, projected on orthogonalised (Löwdin) atomic orbitals, in second variation, and positive where parallel to the atom's spin.", "The dipolar part is summed over the spin density of the run without spin–orbit coupling. It leaves out each atom's field on itself, taking an atom to be all the points that lie nearest to it.", "In its projected form, r²SCAN sees the spin density only along the direction that is being tested, so a tilt of the spins away from that direction has no exchange field.", "By the DFT code's own check, second variation's spin–orbit part may be off even in sign, through terms of higher order in the coupling or too coarse a k-mesh.", "The finest k-mesh has 600 points, with a smearing of 0.05 eV. The directions are compared by their free energies at that smearing. The PAW data and the cutoff, of 627 eV, are the defaults of the DFT code.", "The remaining notes are on the crystal's structure and ground state.", "Without a U, the gap in r²SCAN of a compound with moments on an open d shell can be several times too narrow."]}, "run_times": {"this_property": ["r²SCAN single point (20 atoms, 75 k-points, spin-polarised): 64 s on 4 vCPUs (Intel Xeon).", "NumPy and SciPy, dipolar sum over the spin density: 18 s on 4 vCPUs (Intel Xeon).", "r²SCAN single point with force-theorem magnetic anisotropy, continued from the converged state (20 atoms, 75 k-points, 600-point k-mesh for the non-self-consistent bands, spin-polarised): 9.5 min on 4 vCPUs (Intel Xeon).", "Together these used 44 vCPU-minutes."]}}